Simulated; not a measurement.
{"formula": "Cd3BeTe4", "space_group": "P-43m", "property": "point defect", "of": {"defect": "In on Cd's site"}, "method": {"name": "r²SCAN+rVV10 supercell at one k-point, searched from several starting structures in PBEsol, corrected for its size, and set against HSE06's band edges", "program": "VASP 6.6.1, with our DFT code for the band edges and the permittivity, and pydefect 0.10.1 for the correction"}, "notes": ["Charges from +1 to −1 were calculated, in a supercell of 48 atoms whose images lie 10.9 Å apart. There, at one mean-value k-point, away from Γ, VASP relaxed eleven defect structures with PBEsol, and then, with r²SCAN+rVV10, the best at each charge that the defect held. A relaxation stops, often at its first step in the second functional, once it is predicted to gain under 4 meV more in the first or 8 meV in the second, and that gain is counted. One that runs out of steps may have up to 50 meV left. The size correction (after Kumagai and Oba) uses a static permittivity of 10.2.", "Only the nearest neighbours are listed, so longer bonds may be left out.", "The remaining notes are on the crystal's structure and ground state.", "The gap in r²SCAN+rVV10 is typically 20 to 30% too narrow, by our tests.", "With spin–orbit coupling a gap in r²SCAN+rVV10 is usually too narrow, so it needn't be nearer the real one than the gap without."], "caution": "Some of these results are doubtful; see the notes after them.", "structure": {"cell": {"a": 6.294}, "sites": [["Cd", "3c", 0, 0.5, 0.5], ["Be", "1a", 0, 0, 0], ["Te", "4e", 0.2278, 0.2278, 0.2278]], "relaxed_in": "r²SCAN+rVV10", "starting_structure": "a calculated one, made by putting other elements into a structure from the Materials Project or the Crystallography Open Database and relaxing it with the learned potential PET-OMat"}, "values": {"host_band_gap_eV": 2.1, "stable_charges": null, "transition_levels": [{"charges": "+1/0", "above_valence_band_eV": null, "below_conduction_band_eV": null}, {"charges": "0/-1", "above_valence_band_eV": null, "below_conduction_band_eV": null}], "formation_energy_with_fermi_level_at_valence_band_top_eV": {"+1": -0.81, "0": null, "-1": 2.78}, "formation_energy_with_fermi_level_in_mid_gap_eV": null, "growth_for_these_energies": {"favours_the_defect": "most", "chemical_potentials_from_elements_at_0_K_eV": {"In": -0.01, "Cd": -0.16}, "in_equilibrium_with": ["the phases into which the crystal would decompose, in its place", "solid CdTe from the Materials Project", "solid InTe (structure by analogy)"]}, "unpaired_electrons": {"+1": 0, "0": 1, "-1": 0}}, "ground_state": {"method": "r²SCAN+rVV10", "program": "our DFT code", "energy_above_hull_meV_per_atom": 30, "magnetic_order": "none"}, "notes_on_the_results": {"notes": ["Aligned by the mean electrostatic potential, HSE06's valence-band top lies 0.22 eV below r²SCAN+rVV10's, and its conduction-band bottom 0.16 eV above r²SCAN+rVV10's, whose gap is 1.71 eV with the supercell's settings. These values leave out spin–orbit coupling, which narrows the ground state's gap by 0.26 eV. Unless it is said below, a deep level stays put while those edges move, so its depth changes by that edge's shift.", "At a charge of +1, it has 4 Te at 2.79 Å, where Cd had 4 Te at 2.82 Å. At a charge of −1, it has 3 Te at 2.93 to 2.99 Å, 2 Cd at 3.09 to 3.13 Å and 1 Be at 3.55 Å, where Cd had 4 Te at 2.82 Å (of which 1 Te is now 4.15 Å away), and lies 1.7 Å off the site. At a charge of 0 the defect has the localised electron. 34% of its orbital is on one In, with 46% in all on four Te nearby. The In's 4 bonds to Te, of 2.79 Å, lengthen by 0.13 Å.", "These energies put the crystal 30 meV per atom above its competing phases of other formulas, which is within the functional's error, so it is taken as level with them, which narrows the chemical potentials' range or fixes them.", "The following capture's numbers are only for information, and aren't settled, since the energy of one of its two charges isn't. At a charge of 0 the defect can capture a hole from the valence-band top, which frees 1.72 eV. The atoms then move, by 4.1 amu^½ Å in mass-weighted distance, and give 0.29 eV to phonons, so the emission peaks at 1.43 eV. Of that relaxation, 0.06 eV is the correction for the cell's size, mostly for the ions' polarisation beyond it. The motion and its forces are only those within the cell. By the forces that set off that motion, the phonons' mean energy is 21 meV, and so the Huang–Rhys factor is 14. That makes the band 0.18 eV wide at half its height in the cold, and 0.30 eV at 300 K. The two states' parabolas cross 1.8 eV up, which is the classical barrier to capture without light. Any error in HSE06's gap passes into these energies.", "At a charge of 0 the electron is loosely trapped. In our tests such ones came out up to 1.1 eV deeper than in HSE06, so that charge's energy and levels aren't settled. That charge may be the lowest in mid-gap, so the energy there isn't settled.", "These numbers aren't settled, and are only for information. The charges that came out stable are +1, 0 and −1. With the Fermi level at the valence-band top, the formation energy came out at 0.92 eV at a charge of 0. A localised carrier's energy is from an orbital of the distorted cell without it, and moves with its band edge from r²SCAN to HSE06. Counted from the valence-band top, the runs put the level (+1/0) at 1.72 eV and the level (0/−1) at 1.86 eV. In mid-gap the formation energy came out at 0.24 eV.", "With the Fermi level less than 0.81 eV above the valence-band top its energy is below zero, so it would form until it had pushed the Fermi level back."], "on_the_method": {"known_error": "Twenty donors' levels were 0.15 eV from measured ones on average, but the seven deeper than 0.1 eV were 0.4 off and the worst 1.4; formation energies were 0.5 eV off for Schottky and Frenkel pairs, nearly all in halides, and a like calculation of neutral oxygen vacancies was 0.8 eV off."}}, "run_times": {"this_property": ["Our DFT code, r²SCAN single point, 2 runs (8 atoms): 6 s (54 k-points) and 12 s (256 k-points) on 4 vCPUs (AMD EPYC).", "Our DFT code, r²SCAN single point with band energies, 2 runs (8 atoms, 54 k-points): 6 s (bands at 8 k-points) and 7 s (bands at 19 k-points) on 4 vCPUs (AMD EPYC).", "Our DFT code, HSE06 single point with band energies (8 atoms, 54 k-points, bands at 2 k-points): 37 s on 16 vCPUs (AMD EPYC).", "Our DFT code, r²SCAN single point with band energies (8 atoms, 5×5×5 k-mesh, bands at 4 k-points): 9 s on 4 vCPUs (AMD EPYC).", "Our DFT code, r²SCAN DFPT Γ-point phonons, permittivity and Born charges with their ground state (8 atoms, 54 k-points, 6×6×6 k-mesh for the density and further k-points of its own for the field's response): 1.8 min on 4 vCPUs (AMD EPYC).", "pydefect, finite-size charge corrections, 14 runs: 2 to 4 s each on 4 vCPUs (AMD EPYC), summing to 37 s.", "Its runs, timed or not, include those on the perfect crystal, and any on an element, but not those behind its hull of competing phases."]}}